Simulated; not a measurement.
{"step": "Ru(CH2CHCH2)2(cod)* + O* → Ru(CH2CHCH2)(cod)* + CH2CHCH2O*", "covered_by": "O*, 12 in the cell, or 7.5 a nm²", "abbreviations": {"cod": "1,5-cyclooctadiene, C8H12"}, "face": "Ru(0001)", "about": "Part of a network of reactions for the thermal atomic layer deposition of Ru on itself. The slab was cut from the crystal at rev-vdW-DF2's lattice (a = 2.711, c = 4.276 Å), and is 6.4 Å thick, with its lowest 50% of atoms held. In rev-vdW-DF2's tests of this slab with Cl, CO and an adatom, a finer k-mesh than the energies' moved an energy of adsorption by up to 0.01 eV (0.5%), a wider cell (where the site was the same) by 0.01 eV (0.6%), and more held layers by 0.07 eV (3.3%), where the percentages are of those energies' mean size.", "method": "Plane-wave PAW DFT in our DFT code. rev-vdW-DF2 made the structures and vibrations, from starts that learned potentials proposed, and r²SCAN+rVV10, optB88-vdW and RPBE are single points on those structures. optB88-vdW is close kin to rev-vdW-DF2, so their agreement shows little. RPBE has no dispersion, so it binds large fragments too weakly, to the slab and to each other. A star marks what is adsorbed. Energies are electronic, with no zero-point energy unless they say so. PET-MAD ran with D3 dispersion. The slab is Ru100, with its lowest 50 atoms held, in a cell of 1.59 nm² by 27.5 Å, with a dipole correction. Its k-mesh is 2×2 shifted for structures and 3×3 shifted for energies, which are extrapolated from a Gaussian smearing of 0.2 eV. Each energy had a search for lower electronic states. rev-vdW-DF2's also tested for a magnet, and the other methods have spin only where it found one. In a bond or a structure the slab's atoms are marked (s) and the layer's (l), and z is from the slab's highest atom under the layer alone. Atoms count as bonded within 1.22 times the sum of their covalent radii plus 0.1 Å, and hollows of different stacking aren't told apart. Wavenumbers are with the slab held still, so by the reduced mass the stretch of a bond to one of its atoms is too low, by up to about half where that atom is much the lighter. The layer is held still too, so the stretch of a heavy atom's bond to one of its light atoms can be several times too low. The layer's copies are spectators, and whatever the equation names is added to them. Every structure has that same count, which stay whole on the slab but are arranged anew, and its energy is taken against the layer alone, as its own search arranged it, which needn't be the lowest way. What is added can squeeze the spectators into the rest of a small cell, which can cost more than on a wide face at this coverage. Only a metal atom that is added, bare or in a complex, may bond to spectators, and not if one of its ligands is their like. Any other bond to one counts as another species, and so as another step. Whether such a layer would form, or last at a process's temperature, isn't tested here. Each reactant and product is at its lowest found, in a cell of its own with the whole layer. But Ru(CH2CHCH2)2(cod)* was sought by landing the free molecule, so a lower form may lie behind a barrier. A path may pass through such a form, and the values still count from the given one.", "the_layer_alone_in_rev-vdW-DF2": {"copies_by_their_bonds": {"O to 3 Ru": 12}}, "search": "The learned potential PET-MAD began 64 scans, tried tops in 48 further arrangements of the spectators, and refined the lowest. DFT tried 2 of its lowest paths, and a lower one may exist. Moves between sites, of the spectators too, are taken to be faster than the step.", "known_errors": ["Against 15 barriers of small molecules on Ru, Rh, Ir and NiAl, derived from measurements (three are those of functionals that match molecular beams, one of them RPBE), the mean absolute error was 0.41 eV (46% of the mean size) in rev-vdW-DF2, 0.50 (55%) in r²SCAN+rVV10, 0.35 (39%) in optB88-vdW and 0.16 (18%) in RPBE. On average rev-vdW-DF2 put the 7 from the gas 0.56 eV (77%) too low, the 5 splittings on the surface 0.29 eV (31%) too low and the 3 recombinations 0.28 eV (22%) too high. In rev-vdW-DF2, 29 differences between them of over 0.2 eV (0.87 on average) were 58% off, and 86% had the right sign. So rev-vdW-DF2 missed our pass mark (0.2 eV and 25%, with differences under 50% off and 85% right in sign). RPBE met it. Trends between faces are barely tested. No measured case had a halogen, a precursor or a large ligand, or was on Mo or a silicide.", "In all 26 whole reactions that were checked against tabulated enthalpies (of metal halides, carbonyls and RuO₄), all four methods put the way from the gaseous precursor to the film too far uphill, by a mean 1.6 to 1.9 eV a molecule (47% to 57% of the mean size). Their spread doesn't show this error, and how it's shared among the steps is unknown.", "That check is of clean faces. Among spectators only two values were checked, water's binding among O on Ru and CO's barrier to burning among O on Rh (with 0.44 of a layer, against the measured 0.5), and the mean absolute error was 0.18 eV (20% of the mean size) in rev-vdW-DF2, 0.33 (37%) in r²SCAN+rVV10, 0.18 (21%) in optB88-vdW and 0.27 (30%) in RPBE. These are too few for a pass.", "A lower arrangement may exist. A fragment that is no step's reactant has seldom had such a start.", "Of 161 random states and tops on covered faces, a search twice as long from another seed found one lower by over 0.1 eV for 29 (18%), by 1.12 eV at most, and only a higher one for 25. It found one for 1 of the 2 that had none.", "In 14 random cases with no spin in the narrower cells, VASP's r²SCAN+rVV10 gave the saddles' heights over their two ends within 0.008 eV of this program's on average (1.0% of their mean size), and 0.04 eV at worst."], "outcome": "On the lowest proposed path DFT couldn't converge this step's saddle, so the barrier is only an estimate, which may be too high or too low. The top is no stationary point: DFT relaxed it with its reacting coordinates held where PET-MAD's path was highest, and with springs on any other bond within the adsorbate that was about to part. ", "in_rev-vdW-DF2": {"apart": {"Ru(CH2CHCH2)2(cod)*": "C to 1 Ru (×2)", "O*": "O to 3 Ru"}, "at_the_top": {"bonds_to_the_slab_Å": {"O38–Ru(s)": [2.02, 2.06, 2.07]}, "own_bonds_Å": {"Ru1–C2": 2.18, "Ru1–C5": 2.19, "C2–C5": 1.43, "Ru1–C7": 2.3, "C5–C7": 1.4, "C10–C13": 1.41, "C13–C15": 1.38, "Ru1–C18": 2.19, "Ru1–C20": 2.19, "C18–C20": 1.41, "C20–C22": 1.51, "C22–C25": 1.54, "Ru1–C28": 2.18, "C25–C28": 1.52, "Ru1–C30": 2.17, "C28–C30": 1.41, "C30–C32": 1.5, "C18–C35": 1.52, "C32–C35": 1.54}, "bader_charge_e": 0.18, "bader_charges_e": {"Ru1": 0.83, "C2": -0.1, "C5": -0.06, "C7": -0.11, "C10": 0.09, "C13": 0.04, "C15": -0.12, "C18": -0.08, "C20": -0.09, "C22": 0.05, "C25": 0.04, "C28": -0.15, "C30": -0.08, "C32": 0.06, "C35": 0.05, "O38": -0.8}, "work_function_eV": {"the_layer_alone": 6.06, "with_it": 4.43}, "wavenumbers_cm-1": "291i 39 43 63 77 85 93 109 114 135 149 172 184 213 221 238 259 278 282 314 342 346 373 379 386 398 402 419 451 460 481 509 540 579 669 676 688 747 768 773 794 801 819 820 824 854 865 880 905 908 919 948 963 973 979 982 984 996 999 1002 1011 1028 1059 1080 1145 1162 1172 1190 1202 1209 1217 1225 1229 1242 1279 1284 1309 1319 1348 1353 1360 1385 1425 1432 1443 1444 1452 1457 1464 1471 1489 1501 2884 2897 2913 2948 2953 2968 2968 2974 2987 2992 2995 3019 3022 3035 3039 3043 3064 3072 3119 3126 3131 3158", "to_the_nearest_spectators_Å": ["Ru1–O(l) 2.18", "H4–O(l) 2.10", "O38–O(l) 2.74"]}}, "notes": ["Some of the clean face's values are from a cell of another width.", "The clean face's top is no saddle."], "doubts": ["Some of these results are doubtful; see the notes after them."], "notes_on_the_results": {"doubts": ["On PET-MAD 13 of 112 starts of Ru(CH2CHCH2)2(cod)* on the clean face broke up, so it may split as it lands. Its state is only the lowest that stayed whole."]}, "run_times": ["a search for a fragment's layers with the learned potential PET-MAD (137 atoms): 3,325 s on 16 vCPUs (AMD EPYC).", "anneals by molecular dynamics, and relaxations with a learned potential, and not DFT (112 atoms): 113 s on one shared H100.", "relaxations with a learned potential, and not DFT (112 atoms): 1 s on one shared H100.", "rev-vdW-DF2 relaxation of a slab in our DFT code, 4 runs (112 atoms): 83 to 99 s each on 16 vCPUs (AMD EPYC).", "rev-vdW-DF2 single point on a slab in our DFT code, with a search for lower electronic states, 3 runs (112 atoms): 66 to 700 s each on 16 vCPUs (AMD EPYC).", "a search for a fragment's poses with the learned potential PET-MAD (137 atoms): 1,658 s on 16 vCPUs (Intel Xeon).", "a search for a step's saddles with the learned potential PET-MAD, 2 runs (138 to 150 atoms): 7,983 to 9,616 s each on 16 vCPUs (AMD EPYC, Intel Xeon).", "a search for a fragment's poses among spectators with the learned potential PET-MAD (149 atoms): 546 s on 16 vCPUs (Intel Xeon).", "rev-vdW-DF2 search for a saddle and its ends in our DFT code, with the learned potential PET-MAD choosing the steps (150 atoms): 12,788 s on 16 vCPUs (AMD EPYC).", "r²SCAN+rVV10 single point on a slab in our DFT code, with a search for lower electronic states, 2 runs (112 to 150 atoms): 411 to 740 s each on 16 vCPUs (AMD EPYC, Intel Xeon).", "optB88-vdW single point on a slab in our DFT code, with a search for lower electronic states, 2 runs (112 to 150 atoms): 93 to 142 s each on 16 vCPUs (AMD EPYC).", "RPBE single point on a slab in our DFT code, with a search for lower electronic states, 2 runs (112 to 150 atoms): 111 to 158 s each on 16 vCPUs (AMD EPYC).", "a run of our DFT code that needed more memory (150 atoms): 344 s on 16 vCPUs (AMD EPYC).", "rev-vdW-DF2 single point on a slab in our DFT code, with a search for lower electronic states (150 atoms): 733 s on 32 vCPUs (Intel Xeon).", "rev-vdW-DF2 force constants of an adsorbate by finite differences in our DFT code, 7 runs (150 atoms): 1,406 to 3,384 s each on 16 vCPUs (AMD EPYC, Intel Xeon)."]}